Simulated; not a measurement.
{"formula": "C8H9N3O2", "space_group": "P-1", "property": "refractive index and optical absorption", "method": {"name": "r²SCAN+rVV10 by independent particles, moved to HSE06's gap, without excitons, local fields, phonons or spin–orbit coupling", "program": "dft", "known_error": "In our tests on three crystals of molecules or rare-gas atoms the refractive index was 6 to 9% too high, partly because their relaxed cells are denser than the measured ones."}, "notes": ["Local fields, which are strong in a molecule or a molecular ion, would lower the index most along its bonds, and can halve the birefringence, though they hardly changed a carbonate's.", "The onsets rest on HSE06's gap, which is too narrow in such crystals, and leave out excitons, which lower a real edge and so take back much of that error, or reverse it. In our two tests, that gap lay 0.3 and 0.4 eV above the measured edge of absorption.", "Coordinates of k are in the reciprocal axes of the conventional cell.", "The remaining notes are on the crystal's structure and ground state.", "In a crystal of molecules, the gap in r²SCAN+rVV10 was typically 35 to 45% narrower than by G₀W₀ in our tests."], "values": {"refractive_index_at_long_wavelengths": 1.78, "electronic_permittivity": 3.18, "refractive_index_at_589_nm": 1.83, "refractive_index_at_589_nm_by_polarisation": {"at 28° from a": 1.52, "nearly perpendicular to the ab plane": 1.89, "at 17° from b": 2.05}, "birefringence_at_long_wavelengths": 0.465, "birefringence_at_589_nm": 0.529, "abbe_number": 21, "onset_of_direct_absorption_at_1_per_μm_eV": 4.4, "onset_above_band_gap_eV": 0.12, "onset_of_direct_absorption_at_10_per_μm_eV": 4.43, "direct_absorption_at_589_nm_per_μm": 0, "efficiency_of_an_ideal_solar_cell_0.5_μm_thick_by_direct_absorption_percent": 0.0}, "structure": {"cell": {"a": 3.763, "b": 8.818, "c": 12.5, "alpha": 70.06, "beta": 81.5, "gamma": 78.68}, "sites": [["C", "2i", 0.0115, 0.1913, 0.2082], ["C", "2i", 0.0389, 0.9143, 0.6835], ["C", "2i", 0.1439, 0.0152, 0.8164], ["C", "2i", 0.2323, 0.1362, 0.8531], ["C", "2i", 0.2364, 0.189, 0.6235], ["C", "2i", 0.3136, 0.2762, 0.7691], ["C", "2i", 0.3415, 0.3455, 0.4301], ["C", "2i", 0.4018, 0.3937, 0.9051], ["H", "2i", 0.0156, 0.9091, 0.6001], ["H", "2i", 0.0931, 0.31, 0.185], ["H", "2i", 0.1376, 0.4512, 0.4314], ["H", "2i", 0.1368, 0.3756, 0.9524], ["H", "2i", 0.2249, 0.1179, 0.9434], ["H", "2i", 0.3589, 0.3231, 0.3492], ["H", "2i", 0.3942, 0.7077, 0.0528], ["H", "2i", 0.3967, 0.6355, 0.5547], ["H", "2i", 0.4692, 0.5095, 0.9025], ["O", "2i", 0.2366, 0.199, 0.5153], ["O", "2i", 0.3947, 0.4062, 0.7884], ["N", "2i", 0.0533, 0.8691, 0.8735], ["N", "2i", 0.1388, 0.0479, 0.699], ["N", "2i", 0.3229, 0.3013, 0.6551]], "relaxed_in": "r²SCAN+rVV10", "starting_structure": "a measured one from the Crystallography Open Database"}, "ground_state": {"method": "r²SCAN+rVV10", "program": "dft", "energy_above_hull_meV_per_atom": 256, "magnetic_order": "none"}, "notes_on_the_results": {"notes": ["Every transition is moved up by 0.79 eV, which makes the least direct gap 4.40 eV, as in HSE06. The band gap in HSE06 is 4.27 eV, and without phonons nothing is absorbed between the two.", "The transition across r²SCAN+rVV10's least direct gap, at the zone-boundary point k = (0, 0.5, 0), is forbidden or nearly so: its Kane energy 2|p|²/m is under 0.01 eV. The first transition at that point whose mean Kane energy is 1 eV or more lies 0.04 eV higher. But absorption is strong just above that gap, so the transition across the least direct gap doesn't describe the edge.", "Some polarisation reaches 1 per μm at 4.40 eV, and at 5.00 eV all of them do, a spread of 0.61 eV. The first polarisation lies nearly perpendicular to the ab plane and the last at 48° from a, 50° apart.", "Up to 11 eV, the mean ε₂, smoothed by 0.1 eV, has peaks of 2.9 at 4.6 eV, 7.6 at 5.0 eV, 3.6 at 6.2 eV and 1.6 at 8.9 eV."]}, "run_times": {"this_property": ["HSE06 single point with band energies (44 atoms, 20 k-points, bands at 6 k-points): 25 s on 16 vCPUs (AMD EPYC).", "r²SCAN+rVV10 single point with independent-particle optics (44 atoms, 48 k-points, 24-point k-mesh for the optics, 167 bands, k·p interpolation between the k-points): 31 s on 16 vCPUs (AMD EPYC).", "r²SCAN+rVV10 single point with independent-particle optics (44 atoms, 48 k-points, 1 k-point for the optics, 64 empty bands): 26 s on 16 vCPUs (AMD EPYC).", "Together these used 22 vCPU-minutes."]}}